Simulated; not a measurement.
{"formula": "As2Se3", "space_group": "P-1", "property": "point defect", "of": {"defect": "interstitial H"}, "method": {"name": "HSE06 supercell at one k-point, with the atoms held where r²SCAN+rVV10 left them after a search in PBEsol, and corrected for its size", "program": "VASP 6.6.1, with our DFT code for the band gap and the permittivities, and pydefect 0.10.1 for the correction", "known_error": "Hydrogen's levels were 0.09 eV from measured ones on average in eight semiconductors."}, "notes": ["Charges from +1 to −1 were calculated, in a supercell of 60 atoms whose images lie 11.0 Å apart. There, at one mean-value k-point, away from Γ, VASP relaxed twelve defect structures with PBEsol, and then, with r²SCAN+rVV10, the best at each charge that the defect held. A relaxation stops, often at its first step in the second functional, once it is predicted to gain under 4 meV more in the first or 8 meV in the second, and that gain is counted. One that runs out of steps may have up to 50 meV left. The size correction (after Kumagai and Oba) uses a static permittivity of 7.2 to 10.2 by axis.", "Only its likeliest places were calculated, so a lower one may have been missed. Only the nearest neighbours are listed, so longer bonds may be left out.", "The remaining notes are on the crystal's structure and ground state.", "The gap in r²SCAN+rVV10 is typically 20 to 30% too narrow, by our tests."], "structure": {"cell": {"a": 6.063, "b": 9.103, "c": 10.547, "alpha": 102.12, "beta": 102.63, "gamma": 89.73}, "sites": [["As", "2i", 0.0573, 0.1292, 0.1643], ["As", "2i", 0.1786, 0.8173, 0.3373], ["As", "2i", 0.3925, 0.6878, 0.6667], ["As", "2i", 0.3942, 0.3701, 0.8275], ["Se", "2i", 0.0545, 0.2848, 0.8804], ["Se", "2i", 0.0854, 0.0779, 0.3829], ["Se", "2i", 0.2316, 0.3792, 0.2438], ["Se", "2i", 0.2604, 0.4275, 0.6104], ["Se", "2i", 0.3219, 0.7824, 0.8853], ["Se", "2i", 0.4955, 0.881, 0.2551]], "relaxed_in": "r²SCAN+rVV10", "starting_structure": "a guess, made by putting other elements into another crystal's structure, and relaxing or resizing it with learned potentials"}, "values": {"host_band_gap_eV": 1.9, "stable_charges": [1, -1], "transition_levels": [{"charges": "+1/-1", "above_valence_band_eV": 1.04, "below_conduction_band_eV": 0.86}]}, "ground_state": {"method": "r²SCAN+rVV10", "program": "our DFT code", "energy_above_hull_meV_per_atom": 21, "magnetic_order": "none"}, "notes_on_the_results": {"notes": ["VASP then ran HSE06 on three of the defect's structures and on the perfect cell, with the atoms held. Those are the states that were stable in r²SCAN or might become so, and the hybrid hasn't tested any other charge. The valence-band top is the perfect cell's highest level, moved by r²SCAN's step from its k-point to the true top, and the gap of 1.9 eV is HSE06's by our DFT code.", "As the Fermi level rises through the gap, the defect's charge goes from +1 to −1. (+1/−1) lies 1.04 eV above the valence-band top and 0.86 eV below the conduction-band bottom. It takes more than one electron at once (negative U), and there the charge 0 lies 0.20 eV higher.", "Counting from the valence-band top, the study from r²SCAN+rVV10's energies, in the same gap, has (+1/−1) at 0.95 eV.", "At a charge of +1, it has 1 Se at 1.52 Å. At a charge of −1, it has 1 As at 1.52 Å, and one Se atom has moved 1.3 Å off its site.", "The remaining notes are on the crystal's structure and ground state.", "The crystal lies 21 meV per atom above another structure of this formula, a measured one (COD 9011471) in space group P2_1/c."]}, "run_times": {"this_property": ["Our DFT code, r²SCAN single point (20 atoms, 24 k-points): 25 s on 4 vCPUs (AMD EPYC).", "Our DFT code, r²SCAN single point (20 atoms, 72 k-points): 20 s on 16 vCPUs (AMD EPYC).", "Our DFT code, r²SCAN single point with band energies, 3 runs (20 atoms, 24 k-points): from 15 s (bands at 15 k-points) to 26 s (bands at 84 k-points) on 16 vCPUs (AMD EPYC), summing to 61 s.", "Our DFT code, HSE06 single point with band energies (20 atoms, 30 k-points, bands at 4 k-points): 6.8 min on 32 vCPUs (Intel Xeon).", "Our DFT code, r²SCAN single point with band energies (20 atoms, 45 k-points, bands at 4 k-points): 17 s on 16 vCPUs (Intel Xeon).", "Our DFT code, r²SCAN DFPT Γ-point phonons, permittivity and Born charges with their ground state (20 atoms, 36 k-points, further k-points of its own for the field's response): 4.5 min on 16 vCPUs (Intel Xeon).", "pydefect, finite-size charge corrections, 14 runs: 2 to 3 s each on 4 vCPUs (AMD EPYC), summing to 34 s.", "Its runs, timed or not, include those on the perfect crystal, and the semilocal search for the defect's structures."]}}